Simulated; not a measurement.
{"formula": "ReTe2", "space_group": "P-1", "property": "orbital make-up of the electronic states", "method": {"name": "r²SCAN+rVV10, with Löwdin's projections of the states", "program": "our DFT code", "known_error": "In our tests on 61 crystals, our DFT code and VASP agreed within 0.05 eV on a centre and 1 point on a share nine times in ten, but another choice of orbitals often changes a share by 10 to 60% of itself, and typically moves a centre by 0.1 eV, or by 0.3 for an early metal's d and 0.7 for a metal's p."}, "notes": ["Our DFT code projects the states on free atoms' orbitals, made orthogonal by Löwdin's method, and our own script averages over energy, so counts and shares are approximate.", "A shell's centre is the mean energy of the middle 80% of its filled states, over all its element's atoms, and its marks are the means around their 10% and 90% points. Its count includes its share of the bonds, so a formally empty shell has one too.", "Energies are from the valence-band top, and states are counted down to −12 eV, or −17 for Te 5s and Te 5p. A shell may have gaps between its marks, so its centre is a mean and needn't be a level. Weight in a distant band can pull a mark far out, and the centre too.", "The shares of the highest filled and the lowest empty state are means over any states that are degenerate with them. Those within 0.3 eV can differ, since a flatter band nearby can outweigh that state.", "The rest of the states lies in shells that aren't named, such as most elements' outer s, or in no orbital, as between the atoms. Most metals' empty p shells aren't projected on, so their neighbours' counts and shares take in part of that weight.", "These states are calculated without spin–orbit coupling, which would split Re 5d and Te 5p.", "The remaining notes are on the crystal's structure and ground state.", "Without spin–orbit coupling, a narrow gap in r²SCAN+rVV10 of a compound of Sb, Te, Hg or Tl can be too wide as well as too narrow."], "structure": {"cell": {"a": 7.047, "b": 7.173, "c": 7.476, "alpha": 71.29, "beta": 76.75, "gamma": 60.98}, "sites": [["Re", "2i", 0.0109, 0.2981, 0.0035], ["Re", "2i", 0.4241, 0.3204, 0.0112], ["Te", "2i", 0.1128, 0.359, 0.2929], ["Te", "2i", 0.1659, 0.85, 0.185], ["Te", "2i", 0.3411, 0.6799, 0.7449], ["Te", "2i", 0.3784, 0.1228, 0.7865]], "relaxed_in": "r²SCAN+rVV10", "starting_structure": "a calculated one from the Materials Project"}, "values": {"filled_shells": {"Re 5d": {"electrons_per_atom": 6.1, "centre_eV": -2.89, "lower_mark_eV": -5.9, "upper_mark_eV": -0.9}, "Te 5s": {"electrons_per_atom": 1.8, "centre_eV": -11.72, "lower_mark_eV": -13.1, "upper_mark_eV": -6.8}, "Te 5p": {"electrons_per_atom": 4.1, "centre_eV": -3.58, "lower_mark_eV": -6.1, "upper_mark_eV": -1.1}}, "shares_within_0.3_eV_of_the_valence_band_top_percent": {"Te 5p": 75, "Re 5d": 20, "Te 5s": 1, "the rest": 3}, "shares_within_0.3_eV_of_the_conduction_band_bottom_percent": {"Re 5d": 61, "Te 5p": 31, "Te 5s": 1, "the rest": 7}, "shares_of_the_highest_filled_state_percent": {"Te 5p": 88, "Re 5d": 9, "the rest": 3}, "shares_of_the_lowest_empty_state_percent": {"Re 5d": 60, "Te 5p": 32, "Te 5s": 1, "the rest": 8}}, "ground_state": {"method": "r²SCAN+rVV10", "program": "our DFT code", "energy_above_hull_meV_per_atom": 60, "magnetic_order": "none"}, "run_times": {"this_property": ["Our DFT code, r²SCAN+rVV10 single point with density of states (12 atoms, 100 k-points, 648-point k-mesh for the density of states): 72 s on 16 vCPUs (Intel Xeon)."]}}